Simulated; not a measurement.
{"formula": "Y3NiAu", "space_group": "C2/m", "property": "magnetic ground state among collinear orders", "method": {"name": "r²SCAN", "program": "dft", "known_error": "On metals with no moment on V to Ni or in an f shell in our tests, it told rightly whether a magnet has a net moment or is an antiferromagnet in 4 of 7, gave moments to 7 of 18 that have no magnetic order, and made weak magnets' moments several times too large. Its competing phases and elements may have used any of our builds. Put on one zero, their energies agreed within 0.13 meV per atom in nine of ten, but about one magnetic run in fifty ended in another state."}, "notes": ["The moments are spins alone, and a site's is that within a sphere whose radius is about 0.4 of its atom's shortest bond.", "A label such as Y1 counts that element's sites, in the structure's order.", "The values with spin–orbit coupling rest on a further run, with no atom moved and the spins started along c. All the others leave it out.", "The polarisation is averaged over about 0.1 eV."], "caution": "Some of these results are doubtful; see the notes after them.", "values": {"magnetic_order": "ferromagnetic", "kind_of_order_is_decided_in_this_method": false, "net_moment_μB_per_formula_unit": 0.34, "magnetisation_T": 0.033, "site_moments_μB": {"Y1": 0.04, "Y2": 0.03, "Y3": 0.03}, "spin_polarisation_at_fermi_level_percent": 10, "with_spin_orbit": {"net_spin_moment_μB_per_formula_unit": 0.25}, "without_it_on_the_same_k_points": {"net_spin_moment_μB_per_formula_unit": 0.26}}, "structure": {"cell": {"a": 10.052, "b": 6.466, "c": 8.316, "beta": 116.01}, "sites": [["Y", "4i", 0.0243, 0, 0.2265], ["Y", "4i", 0.2892, 0, 0.6709], ["Y", "4i", 0.3225, 0, 0.1382], ["Ni", "4g", 0, 0.3111, 0], ["Au", "4h", 0, 0.2786, 0.5]], "relaxed_in": "r²SCAN", "starting_structure": "a calculated one from the Alexandria database"}, "ground_state": {"method": "r²SCAN", "program": "dft", "energy_above_hull_meV_per_atom": 114}, "notes_on_the_results": {"notes": ["The magnetic order is undecided, since a rougher run with opposed spins, which are slight within the atomic spheres, ended near or below parallel spins and wasn't followed up. The values are for the lowest of the other states. DFT often gives a metal weak moments that the real one lacks, so this one's may not be real.", "No state is clearly lower than this one, of those found from ten collinear starts. One rougher run, whose opposed spins are slight within the atomic spheres, ended 0.6 meV per Y or Ni atom above parallel spins, and isn't counted among the other states."]}}